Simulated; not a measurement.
{"formula": "GdPtAl", "space_group": "Pnma", "property": "orbital make-up of the electronic states", "method": {"name": "r²SCAN, with Löwdin's projections of the states", "program": "our DFT code", "known_error": "In our tests on 61 crystals, our DFT code and VASP agreed within 0.05 eV on a centre and 1 point on a share nine times in ten, but another choice of orbitals often changes a share by 10 to 60% of itself, and typically moves a centre by 0.1 eV, or by 0.3 for an early metal's d and 0.7 for a metal's p."}, "notes": ["Our DFT code projects the states on free atoms' orbitals, made orthogonal by Löwdin's method, and our own script averages over energy, so counts and shares are approximate.", "A shell's centre is the mean energy of the middle 80% of its filled states, over all its element's atoms, and its marks are the means around their 10% and 90% points. Its count includes its share of the bonds, so a formally empty shell has one too.", "r²SCAN puts Gd's filled 4f states about 3 eV too high, and its empty ones too low.", "Energies are from the Fermi level, and states are counted down to −12 eV, or −17 for Gd 5d and Al 3p. A shell may have gaps between its marks, so its centre is a mean and needn't be a level. Weight in a distant band can pull a mark far out, and the centre too.", "Densities of states are of both spins, and are converged to about 5%, except beside narrow peaks and in dips. Those at the Fermi level are averaged over about 0.1 eV, so beside a steep edge they take in its tail.", "The rest of the states lies in shells that aren't named, such as most elements' outer s, or in no orbital, as between the atoms. Most metals' empty p shells aren't projected on, so their neighbours' counts and shares take in part of that weight.", "The d shell of Gd is wide enough to take in part of the neighbours' states, so its weight in the filled states and at the Fermi level can be too high.", "These states are calculated without spin–orbit coupling, which would split Gd 4f and Pt 5d.", "The remaining notes are on the crystal's structure and ground state.", "r²SCAN can choose the wrong magnetic order in a metal."], "caution": "The crystal's structure or ground state is in some doubt; see the notes after the results.", "structure": {"cell": {"a": 7.013, "b": 4.424, "c": 7.725}, "sites": [["Gd", "4c", 0.0294, 0.25, 0.1812], ["Pt", "4c", 0.2775, 0.25, 0.8851], ["Al", "4c", 0.1439, 0.25, 0.5654]], "relaxed_in": "r²SCAN", "starting_structure": "a calculated one from the Open Quantum Materials Database"}, "values": {"filled_shells": {"Gd 5d": {"electrons_per_atom": 2.1, "centre_eV": -2.84, "lower_mark_eV": -6.0, "upper_mark_eV": -0.5}, "Gd 4f": {"electrons_per_atom": 7.1, "centre_eV": -5.35, "lower_mark_eV": -5.4, "upper_mark_eV": -5.2}, "Pt 5d": {"electrons_per_atom": 8.9, "centre_eV": -3.94, "lower_mark_eV": -5.1, "upper_mark_eV": -2.8}, "Al 3p": {"electrons_per_atom": 2.2, "centre_eV": -3.07, "lower_mark_eV": -6.2, "upper_mark_eV": -0.5}}, "states_at_the_fermi_level_per_eV_per_atom": 0.46, "mean_states_per_eV_per_atom_in_ranges_from_the_fermi_level": {"−1.5 to 0 eV": 0.48, "−0.3 to 0 eV": 0.38, "0 to 0.3 eV": 0.52, "0 to 1.5 eV": 0.62}, "shares_at_the_fermi_level_percent": {"Gd 5d": 40, "Al 3p": 32, "Pt 5d": 10, "Gd 4f": 3, "the rest": 15}, "states_at_the_fermi_level_per_eV_per_atom_of_its_element": {"Gd 5d": 0.56, "Gd 4f": 0.036, "Pt 5d": 0.14, "Al 3p": 0.44}}, "ground_state": {"method": "r²SCAN", "program": "our DFT code", "energy_above_hull_meV_per_atom": 0, "magnetic_order": "antiferromagnetic"}, "notes_on_the_results": {"notes": ["Within 1.5 eV of the Fermi level the density of states, per eV and atom and averaged over about 0.1 eV, is highest (1.49) at the upper end of that range. Within 1.5 eV of the Fermi level it is lowest (0.27) at the lower end of that range.", "The remaining notes are on the crystal's structure and ground state.", "Learned potentials relaxed some other structures of this formula and put them higher, and DFT didn't calculate them, so one may still be lower."]}, "run_times": {"this_property": ["Our DFT code, r²SCAN single point with density of states (24 atoms, 100 k-points, 720-point k-mesh for the density of states, spin-polarised): 2.6 min on 16 vCPUs (AMD EPYC)."]}}